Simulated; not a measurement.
{"formula": "BaLa8CoSi6O26", "space_group": "P1", "property": "orbital make-up of the electronic states", "method": {"name": "r²SCAN+U (U = 2.3 eV on Co), with Löwdin's projections of the states", "program": "our DFT code", "known_error": "In our tests on eleven compounds of Cr to Ni, VASP's U, which acts on other orbitals than our DFT code's, gave the d states 1 to 9 points more of the valence edge, in one made the lowest empty state another band's, and moved the d states' centre up by up to 0.4 eV and the anion's p down by up to 0.6 in the five where those were compared, while another choice of orbitals often changes a share by 10 to 60% of itself."}, "notes": ["Our DFT code projects the states on free atoms' orbitals, made orthogonal by Löwdin's method, and our own script averages over energy, so counts and shares are approximate.", "A shell's centre is the mean energy of the middle 80% of its filled states, over all its element's atoms, and its marks are the means around their 10% and 90% points. Its count includes its share of the bonds, so a formally empty shell has one too.", "What a shell has below the lowest energy that is counted, as in the 2s bands of N, O and F, is left out, so its count can be short.", "Energies are from the valence-band top, and states are counted down to −12 eV, or −17 for Ba 5p. A shell may have gaps between its marks, so its centre is a mean and needn't be a level. Weight in a distant band can pull a mark far out, and the centre too.", "The U lowers the filled states of the shell that it acts on and raises the empty ones, so these figures depend on its size.", "The shares of the highest filled and the lowest empty state are means over any states that are degenerate with them. Those within 0.3 eV can differ, since a flatter band nearby can outweigh that state.", "The rest of the states lies in shells that aren't named, such as most elements' outer s, or in no orbital, as between the atoms. Most metals' empty p shells aren't projected on, so their neighbours' counts and shares take in part of that weight.", "The empty d shell of Ba is projected on for the shares, and not for the counts.", "The d shells of Ba and La are wide enough to take in part of the neighbours' states, so their weight in the filled states can be too high.", "The f shell of La is empty in the free atom, so its count is mixed in from other states, and its weight in the filled states depends much on the projection.", "These states are calculated without spin–orbit coupling, which would split Ba 5p.", "The remaining notes are on the crystal's structure and ground state.", "The crystal's structure is within 0.1 Å of space group P3.", "In our tests on oxides, the gap in r²SCAN with a U missed measured ones by 0.5 eV on average, and was about as often too wide as too narrow.", "r²SCAN+U can choose the wrong magnetic order, or give one to a crystal that really has none.", "With a U, an order of the d orbitals can distort a crystal far more than it really does."], "caution": "The crystal's structure or ground state is in some doubt; see the notes after the results.", "values": {"filled_shells": {"Ba 5p": {"electrons_per_atom": 5.9, "centre_eV": -10.07, "lower_mark_eV": -10.2, "upper_mark_eV": -7.5}, "La 5d": {"electrons_per_atom": 1.1, "centre_eV": -2.56, "lower_mark_eV": -4.7, "upper_mark_eV": -0.9}, "La 4f": {"electrons_per_atom": 0.2, "centre_eV": -1.6, "lower_mark_eV": -4.0, "upper_mark_eV": -0.5}, "Co 3d": {"electrons_per_atom": 7.1, "centre_eV": -2.25, "lower_mark_eV": -4.5, "upper_mark_eV": -0.1}, "Si 3p": {"electrons_per_atom": 0.9, "centre_eV": -3.9, "lower_mark_eV": -4.6, "upper_mark_eV": -2.5}, "O 2p": {"electrons_per_atom": 5.0, "centre_eV": -2.21, "lower_mark_eV": -4.7, "upper_mark_eV": -0.7}}, "shares_within_0.3_eV_of_the_valence_band_top_percent": {"O 2p": 59, "Co 3d": 36, "La 5d": 2, "La 4f": 1, "the rest": 2}, "shares_within_0.3_eV_of_the_conduction_band_bottom_percent": {"Co 3d": 94, "O 2p": 2, "La 5d": 1, "La 4f": 1, "the rest": 1}, "shares_of_the_highest_filled_state_percent": {"Co 3d": 65, "O 2p": 32, "La 5d": 1, "the rest": 2}, "shares_of_the_lowest_empty_state_percent": {"Co 3d": 94, "O 2p": 2, "La 5d": 1, "La 4f": 1, "the rest": 2}, "other_spins_edge_below_the_valence_band_top_eV": 0.18, "other_spins_edge_above_the_conduction_band_bottom_eV": 0.84, "top_and_bottom_have_opposite_spins": false}, "structure": {"cell": {"a": 7.164, "b": 9.669, "c": 9.671, "alpha": 60.03, "beta": 89.97, "gamma": 89.98}, "sites": [["Ba", "1a", 0, 0, 0], ["La", "1a", 0.0231, 0.3329, 0.3339], ["La", "1a", 0.2604, 0.4219, 0.8938], ["La", "1a", 0.2604, 0.894, 0.6843], ["La", "1a", 0.2607, 0.6846, 0.4229], ["La", "1a", 0.506, 0.9996, 0.0001], ["La", "1a", 0.7581, 0.4366, 0.6529], ["La", "1a", 0.7578, 0.9102, 0.437], ["La", "1a", 0.7588, 0.6532, 0.9095], ["Co", "1a", 0.5265, 0.3363, 0.3303], ["Si", "1a", 0.2756, 0.0722, 0.3], ["Si", "1a", 0.2762, 0.2994, 0.6275], ["Si", "1a", 0.2758, 0.6277, 0.0726], ["Si", "1a", 0.7442, 0.0463, 0.6822], ["Si", "1a", 0.7439, 0.2714, 0.0461], ["Si", "1a", 0.7449, 0.6824, 0.2717], ["O", "1a", 0.0749, 0.0462, 0.3934], ["O", "1a", 0.0753, 0.3929, 0.5604], ["O", "1a", 0.0754, 0.5597, 0.0469], ["O", "1a", 0.1955, 0.6664, 0.6675], ["O", "1a", 0.2687, 0.0044, 0.1769], ["O", "1a", 0.2691, 0.1765, 0.8183], ["O", "1a", 0.2686, 0.8186, 0.0037], ["O", "1a", 0.3194, 0.2101, 0.5264], ["O", "1a", 0.3191, 0.2623, 0.2106], ["O", "1a", 0.3193, 0.5276, 0.2628], ["O", "1a", 0.4224, 0.4396, 0.6027], ["O", "1a", 0.4216, 0.9562, 0.44], ["O", "1a", 0.4232, 0.6018, 0.9586], ["O", "1a", 0.573, 0.3237, 0.9186], ["O", "1a", 0.5734, 0.9185, 0.7573], ["O", "1a", 0.5736, 0.7572, 0.3241], ["O", "1a", 0.7345, 0.6666, 0.6665], ["O", "1a", 0.7358, 0.0774, 0.1485], ["O", "1a", 0.7359, 0.1481, 0.7745], ["O", "1a", 0.7364, 0.7737, 0.0777], ["O", "1a", 0.7369, 0.3562, 0.1551], ["O", "1a", 0.7377, 0.1552, 0.4888], ["O", "1a", 0.7388, 0.4886, 0.3572], ["O", "1a", 0.9315, 0.3314, 0.9325], ["O", "1a", 0.9323, 0.7368, 0.3311], ["O", "1a", 0.9316, 0.9324, 0.7362]], "relaxed_in": "r²SCAN+U (U = 2.3 eV on Co)", "starting_structure": "a calculated one from the Materials Project"}, "ground_state": {"method": "r²SCAN+U", "program": "our DFT code", "energy_above_hull_meV_per_atom": 9, "magnetic_order": "ferromagnetic", "kind_of_order_is_decided_in_this_method": false}, "notes_on_the_results": {"notes": ["The highest energy at which Ba 5p holds most of the states is −10.01 eV, and the next band begins 3.85 eV above that.", "The remaining notes are on the crystal's structure and ground state.", "The crystal's relaxation began in space group P3 with 42 atoms in the primitive cell, and didn't keep that symmetry.", "The magnetic order is undecided, since the lowest states are too close to rank with confidence. The spins lie 7.2 Å or more apart and hardly couple, so they would be paramagnetic at all but the lowest temperatures.", "The electrons with a U may settle in several states, and this is the lowest that a search found in this cell."]}, "run_times": {"this_property": ["Our DFT code, r²SCAN+U single point with density of states, 2 runs (42 atoms, 36 k-points, 392-point k-mesh for the density of states, spin-polarised): 11 to 17 min each on 16 vCPUs (AMD EPYC).", "Of these, the runs added for the analysis of the shells (methods run: r²SCAN+U) used 4.6 vCPU-hours.", "Of these, the runs added for the analysis of the band edges (methods run: r²SCAN+U) used 2.9 vCPU-hours.", "A calculation may also rest on runs that weren't added for it."]}}